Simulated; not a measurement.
{"formula": "Sc8MgHf2", "space_group": "C2/m", "property": "Bader charges", "method": {"name": "r²SCAN, with Bader's analysis of the density", "program": "our DFT code", "known_error": "In our tests on over 100 crystals, our DFT code's and VASP's mean charges of an element differed by 0.01 e in the median, and by about 0.3 e at most, in perchlorates, where our DFT code's match a calculation with all the electrons."}, "notes": ["Sites are numbered by element in the order of the structure's list, and are given only where an element's atoms differ by 0.05 e or more.", "A Bader charge is not an oxidation state: in a salt it's usually smaller, and in an alloy it also counts how the atoms share the space.", "Our own script averages the atoms' charges, and gives any maximum of the density on a bond between two like atoms of a non-metal or metalloid to those atoms.", "Electrons between the atoms, as in an electride, count as an atom's unless the density has a maximum there.", "The values leave out spin–orbit coupling.", "The remaining notes are on the crystal's structure and ground state.", "r²SCAN can give a metal moments that are too large, or that the real one lacks, and can choose the wrong order."], "structure": {"cell": {"a": 16.768, "b": 4.511, "c": 7.313, "beta": 105.39}, "sites": [["Sc", "4i", 0.0971, 0, 0.4545], ["Sc", "4i", 0.1846, 0, 0.9098], ["Sc", "4i", 0.3575, 0, 0.8074], ["Sc", "4i", 0.4526, 0, 0.2803], ["Mg", "2a", 0, 0, 0], ["Hf", "4i", 0.2742, 0, 0.3729]], "relaxed_in": "r²SCAN", "starting_structure": "a calculated one from the Alexandria database"}, "values": {"mean_charges_e": {"Sc": 0.73, "Mg": -0.92, "Hf": -2.47}, "charges_of_unlike_sites_e": {"Sc1": 0.79, "Sc2": 0.86, "Sc3": 0.82, "Sc4": 0.46}, "mean_basin_volumes_Å3": {"Sc": 18.7, "Mg": 30.5, "Hf": 43.2}}, "ground_state": {"method": "r²SCAN", "program": "our DFT code", "energy_above_hull_meV_per_atom": 70, "magnetic_order": "antiferromagnetic"}, "run_times": {"this_property": ["Our DFT code, r²SCAN single point with Bader charges (22 atoms, 240 k-points, spin-polarised): 7.0 min on 16 vCPUs (AMD EPYC)."]}}